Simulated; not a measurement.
{"material": "amorphous Si₉₀H₁₀ at 2.199 g/cm³", "nominal_atomic_percent": {"H": 10.0, "Si": 90.0}, "how_its_cells_were_made": "Learned potentials (NEPs) cooled 6 melts of about 107 atoms (starting temperature 2100 to 2300 K) at 4.8 to 320 K/ps, at the stated density. Of several coolings of each, the amorphous one of lowest energy was annealed by the learned potential PET-MAD. The amorphous ones were 6 from NEP89. VASP, in r²SCAN+rVV10 without spin, then relaxed each glass's atoms at 0 K. Springs hindered gas molecules from forming while it was hot. The density is an input. So fast a quench leaves far more dangling bonds than a real film has, and the composition may really crystallise or unmix.", "cell": "Number 4 of 6. One cell's values scatter about the glass's.", "atoms_in_the_cell": {"H": 10, "Si": 95}, "structure": {"method": "A learned potential's quench, last relaxed in r²SCAN+rVV10 by our DFT code.", "cubic_cell_side_angstrom": 12.646, "positions_angstrom": {"H": [[0.34, 9.85, 11.35], [4.79, 1.06, 6.1], [2.21, 4.11, 4.35], [5.45, 5.5, 2.54], [0.48, 9.16, 1.2], [1.19, 3.73, 2.23], [11.19, 11.2, 10.45], [5.41, 2.61, 4.48], [0.12, 5.88, 12.13], [1.4, 6.31, 1.42]], "Si": [[4.78, 2.62, 1.92], [2.84, 6.71, 1.44], [2.99, 8.01, 8.73], [9.21, 10.51, 3.79], [1.61, 1.4, 5.89], [5.39, 5.14, 12.04], [8.84, 4.42, 7.22], [11.72, 8.99, 1.69], [12.48, 5.55, 8.36], [10.86, 12.01, 0.45], [2.66, 2.64, 11.45], [6.38, 2.78, 5.59], [5.13, 9.03, 9.12], [5.13, 11.56, 2.57], [3.3, 8.26, 3.06], [1.37, 3.69, 5.52], [10.89, 3.37, 3.24], [3.54, 8.0, 12.24], [3.64, 0.48, 5.34], [6.7, 6.78, 5.09], [9.99, 10.64, 9.74], [10.03, 9.82, 0.34], [4.43, 4.95, 1.57], [7.37, 3.41, 8.73], [6.78, 11.23, 11.55], [3.82, 0.8, 3.01], [3.53, 3.86, 8.63], [8.8, 6.48, 8.56], [0.53, 2.04, 12.35], [0.43, 0.39, 4.15], [9.14, 8.91, 10.99], [11.04, 9.73, 7.88], [11.38, 9.57, 3.99], [3.77, 10.86, 5.97], [1.23, 0.73, 8.11], [0.03, 7.37, 9.82], [9.61, 5.51, 12.21], [3.41, 4.81, 10.78], [6.73, 9.0, 10.9], [0.8, 9.25, 8.28], [7.82, 4.64, 5.04], [10.24, 6.95, 10.44], [8.26, 9.76, 1.83], [2.28, 6.87, 10.6], [8.27, 0.87, 1.28], [11.8, 5.34, 0.49], [9.9, 7.84, 6.99], [10.88, 3.9, 9.35], [4.16, 11.01, 8.29], [7.15, 2.83, 1.78], [4.82, 0.35, 9.25], [5.84, 7.43, 12.34], [1.81, 11.22, 8.99], [8.54, 3.9, 10.74], [11.41, 2.05, 10.76], [3.29, 10.38, 12.34], [7.07, 1.01, 8.69], [9.79, 0.94, 6.03], [7.04, 7.78, 1.71], [4.72, 12.2, 11.49], [4.7, 1.78, 12.37], [6.72, 3.19, 12.13], [2.93, 1.76, 9.29], [8.7, 4.23, 2.89], [12.28, 7.38, 4.4], [7.5, 0.65, 6.36], [12.55, 3.44, 1.52], [1.92, 7.86, 4.88], [1.77, 12.4, 2.33], [1.63, 9.82, 6.08], [5.6, 10.33, 4.49], [7.87, 8.61, 6.22], [11.49, 6.27, 6.29], [5.5, 3.96, 7.46], [0.54, 12.46, 0.3], [11.24, 6.8, 2.26], [5.6, 8.14, 3.55], [12.56, 11.14, 5.27], [3.14, 10.44, 2.06], [7.61, 10.9, 5.49], [10.68, 2.88, 7.09], [8.38, 12.35, 10.21], [9.56, 0.94, 11.85], [11.64, 1.0, 8.61], [3.02, 6.78, 6.72], [1.32, 10.99, 11.3], [6.65, 7.64, 7.99], [1.87, 4.88, 7.42], [11.08, 11.87, 6.97], [8.92, 6.28, 1.75], [5.28, 6.16, 6.79], [6.99, 11.56, 1.15], [10.9, 1.2, 3.97], [9.89, 12.41, 2.55], [11.71, 4.11, 5.34]]}}, "density": {"method": "It's an input.", "g_per_cm3": 2.2}, "pressure": {"method": "The static pressure at that density, in r²SCAN+rVV10 by our DFT code.", "known_error": "It was within 1.5 GPa of VASP's in 19 films. It depends on the quench, and isn't a prediction of a deposited film's stress.", "gpa": 0.0}, "thermal_conductivity": {"method": "Calculated by the harmonic theory of Allen and Feldman, in r²SCAN+rVV10 without spin, by our plane-wave PAW DFT code. That relaxed the cell's atoms again at its volume, to 0.003 eV/Å, and found its force constants by perturbation theory, at 500 eV and the k-point (¼, ¼, ¼). They were interpolated to 4×4×4 wavevectors. The long-ranged forces of the Born charges are left out in this cell, where the filled and empty levels at that k-point, which may be a defect's, lie within 0.5 eV, and the levels there are smeared by 0.05 eV. A mode's diffusivity sums its couplings to the others by the heat flux, and we gave that sum's delta function a Gaussian's standard deviation of 1.1 meV, which is four spacings of the lower half of the modes. The modes have Bose–Einstein statistics, and the structure is frozen at every temperature. Anharmonicity, the long free paths of sound waves, any electrons' heat and a film's interfaces are left out.", "known_error": "It failed its check, and can read far too low. For 17 films of silicon nitride, silicon and carbon at room temperature, it gave a median 0.7 of the measured value, and 0.4 to 1.0 for eight in ten. It told them apart no better than one constant does. Hydrogenated silicon came out at a third of the measured value, and a bulk diamond-like carbon at under a tenth. Three carbon films read 0.8 to 1.5 at room temperature, and 0.4 to 0.9 at 100 K.", "cautions": ["Some of these results are doubtful; see the notes after them."], "at_300_k_w_per_m_k": 0.696, "along_x_y_and_z_at_300_k_w_per_m_k": [0.695, 0.727, 0.666], "by_temperature_w_per_m_k": {"100 K": 0.431, "150 K": 0.558, "200 K": 0.629, "250 K": 0.67, "300 K": 0.696, "400 K": 0.724, "500 K": 0.738, "600 K": 0.747}, "notes_on_the_results": {"cautions": ["In this cell, halving or doubling the Gaussian changes the value at 100 K by 15%."]}}, "run_times": ["r²SCAN+rVV10 relaxation, perturbation theory and Allen–Feldman sums in our DFT code (105 atoms): 1,576 s on 16 vCPUs (AMD EPYC)."]}